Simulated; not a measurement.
{"formula": "K2Sb4S7", "space_group": "C2/c", "property": "band gap under pressure", "method": {"name": "r²SCAN+rVV10, from cells of slightly less and more volume with the shape and atoms relaxed, at 0 K", "program": "dft", "known_error": "In our tests of r²SCAN on nine mostly stiff crystals without moments, the gap's dE/d ln V was on average 1.0 eV from the measured one and its dE/dP 7 meV per GPa, though a soft crystal's error per GPa can be many times that."}, "notes": ["The slopes leave out spin–orbit coupling, which can change them.", "The remaining notes are on the crystal's structure and ground state.", "The gap in r²SCAN+rVV10 is typically 20 to 30% too narrow, by our tests."], "caution": "The crystal's structure or ground state is in some doubt; see the notes after the results.", "values": {"gap_slope_with_pressure_meV_per_GPa": -164, "gap_slope_with_log_volume_eV": 3.64, "least_direct_gap_slope_with_log_volume_eV": 3.06, "hydrostatic_bulk_modulus_GPa": 22.1}, "structure": {"cell": {"a": 10.029, "b": 7.959, "c": 17.611, "beta": 95.43}, "sites": [["K", "8f", 0.1647, 0.1141, 0.2049], ["Sb", "8f", 0.0059, 0.375, 0.6189], ["Sb", "8f", 0.1722, 0.0273, 0.4675], ["S", "4e", 0, 0.491, 0.25], ["S", "8f", 0.0264, 0.2037, 0.0392], ["S", "8f", 0.1158, 0.1249, 0.8436], ["S", "8f", 0.2274, 0.2477, 0.6293]], "relaxed_in": "r²SCAN+rVV10", "starting_structure": "a measured one from the Crystallography Open Database"}, "ground_state": {"method": "r²SCAN+rVV10", "program": "dft", "energy_above_hull_meV_per_atom": 0, "band_gap_eV": 1.6, "band_gap_with_spin_orbit_eV": 1.58, "magnetic_order": "none"}, "notes_on_the_results": {"notes": ["With 2% less and more volume (steps of 0.02 in ln V), and the shape and atoms relaxed, the pressure changes by +0.47 and −0.42 GPa, which is a bulk modulus of 22.1 GPa. Each 1% of volume changes a by 0.46%, b by 0.32% and c by 0.19%, and the angles too.", "The r²SCAN+rVV10 gap changes by −73 meV when squeezed and by +72 meV when stretched, so dE/d ln V is 3.64 eV and dE/dP is −164.5 meV per GPa.", "The least direct gap changes by −62 meV when squeezed and by +60 meV when stretched, so its dE/d ln V is 3.06 eV and its dE/dP is −138.2 meV per GPa.", "The remaining notes are on the crystal's structure and ground state.", "Learned potentials relaxed some other structures of this formula and put them higher, and DFT didn't calculate them, so one may still be lower."]}, "run_times": {"this_property": ["r²SCAN+rVV10 relaxation in a fixed cell, 9 runs (26 atoms, 64 k-points): from 24 s (1 step) to 6.1 min (8 steps) on 16 vCPUs, summing to 16 min.", "r²SCAN+rVV10 single point with band energies, 3 runs (26 atoms, 16 k-points, bands at 36 k-points): 15 to 18 s each on 16 vCPUs (AMD EPYC), summing to 49 s.", "Together these used 4.4 vCPU-hours."]}}